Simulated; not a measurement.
{"formula": "Sc4Ru2ZnSn", "space_group": "R-3m", "property": "electric field gradients and quadrupole couplings", "method": {"name": "r²SCAN", "program": "dft", "known_error": "In our tests on 74 crystals, 83 quadrupole couplings of various elements lay typically 10% from the measured ones, and within 25% four times in five, though small ones can be far off."}, "notes": ["The gradients are for atoms at rest. Vzz is the tensor's principal value of largest size. A coupling is the size of eQVzz/h, for the isotope's tabulated quadrupole moment Q (Stone, IAEA, INDC(NDS)-0833, 2021). A site's number counts its element's sites in the structure's order.", "Spin–orbit coupling is left out, which can move the gradients at and beside Sn. In our tests it moved some heavy elements' by next to nothing, and Bi's in Bi₂Se₃ by over half."], "caution": "Some of these results are doubtful; see the notes after them.", "values": {"sites": {"Sc1": {"Vzz_1e21_V_per_m2": 0.24, "asymmetry": 0.0, "Vzz_axis": "along c (along its bonds to Ru and Zn)", "isotope": "45Sc", "quadrupole_coupling_size_MHz": 1.28, "highest_NQR_line_MHz": 0.275}, "Sc2": {"Vzz_1e21_V_per_m2": -0.19, "asymmetry": 0.0, "Vzz_axis": "along c (along its bonds to Ru and Sn)", "isotope": "45Sc", "quadrupole_coupling_size_MHz": 0.989, "highest_NQR_line_MHz": 0.212}, "Ru": {"Vzz_1e21_V_per_m2": -0.6, "asymmetry": 0.0, "isotope": "101Ru", "quadrupole_coupling_size_MHz": 6.63, "highest_NQR_line_MHz": 1.99}, "Zn": {"Vzz_1e21_V_per_m2": 0.17, "asymmetry": 0.0, "isotope": "67Zn", "quadrupole_coupling_size_MHz": 0.511, "highest_NQR_line_MHz": 0.153}, "Sn": {"Vzz_1e21_V_per_m2": 0.58, "asymmetry": 0.0}}}, "structure": {"cell": {"a": 4.669, "c": 23.026}, "sites": [["Sc", "6c", 0, 0, 0.1198], ["Sc", "6c", 0, 0, 0.3708], ["Ru", "6c", 0, 0, 0.2496], ["Zn", "3a", 0, 0, 0], ["Sn", "3b", 0, 0, 0.5]], "relaxed_in": "r²SCAN", "starting_structure": "a calculated one from the Alexandria database"}, "ground_state": {"method": "r²SCAN", "program": "dft", "energy_above_hull_meV_per_atom": 67, "magnetic_order": "none"}, "notes_on_the_results": {"notes": ["At Ru, Zn and Sn, a coarser mesh of k-points may change the gradient by up to a quarter, or by 0.04 × 10²¹ V/m² where it is small."]}, "run_times": {"this_property": ["r²SCAN single point with electric field gradients (8 atoms, 2,916 k-points): 15 s on 16 vCPUs (AMD EPYC).", "r²SCAN single point with electric field gradients (8 atoms, 1,372 k-points): 28 s on 4 vCPUs (AMD EPYC).", "Together these used 5.9 vCPU-minutes."]}}